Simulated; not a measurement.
{"material": "amorphous Hf₉₀La₁₀ oxide", "family": "amorphous high-κ oxides", "design": {"base": "Hf", "second": "La", "second_percent": 10, "third": null, "third_percent": 0, "fourth": null, "fourth_percent": 0, "nitrogen": 0}, "nominal_atomic_percent": {"Hf": 30.51, "La": 3.39, "O": 66.1}, "method": "One cell of this glass, which learned potentials quenched from the melt and DFT then relaxed. One cell's values scatter about the glass's. Springs kept the hot anions from pairing. So fast a quench leaves more disorder than a real glass has, and the composition may really crystallise or unmix. VASP then calculated the cells in r²SCAN+rVV10 at one k-point, without spin. A cell counts as relaxed if no force is over 0.15 eV/Å. A learned potential proposes how the ions follow a strain or a field, and directions in which it slides are pinned. That can leave one cell's modulus a fifth too high. The moduli are Voigt's averages, an upper bound. Neighbours are counted within 1.32 times the cation's usual distance to its three nearest anions, and their means are over the cations. The mean bond length averages each kind of bond's median. The formation energy is from the elements' crystals and molecules, whose runs had their own cutoff and k-meshes, with no correction. The electrons' responses are plain r²SCAN's. The spectrum is of independent electrons on a finer mesh, with the empty bands raised by HSE06's shift. Tauc's line is fitted where α is 30,000 to 200,000 per cm, and no gap is given where it ends well below the cells' lowest transitions. The index is at 633 nm, from ε∞ in a finite field, with that spectrum's dispersion.", "check_against_measurements": {"summary": "Against measurements on dense films and bulk glasses of oxides and oxynitrides, this method's mean error, and its root-mean-square error in a change, were: density 1% low and 5% (45 cases); Young's modulus 18% low and 21% (29 cases); index 1% high and 3% (34 cases); dielectric constant κ 3% low and 37% (76 cases); Tauc gap 13% low and 23% (31 cases, and 1 with no value). Over amorphous materials of all sorts, they were 1% high and 2% for 50 bond lengths, and 1% high and 13% for 53 coordination numbers. No formation energy or thermal conductivity was compared.", "properties": {"density": {"bar": "met", "least_change_taken_as_resolved": "12%"}, "Young's modulus": {"bar": "missed, with an error in a change of 21% (23% among films), against a bar of 11% and 64% for predicting no change", "least_change_taken_as_resolved": "26%"}, "refractive index": {"bar": "missed, with an error in a change of 4.1% among films, against a bar of 3.5% and 19% for predicting no change", "least_change_taken_as_resolved": "7%"}, "dielectric constant κ": {"bar": "missed, with an error in a change of 37% (45% among films), against a bar of 15% and 90% for predicting no change", "least_change_taken_as_resolved": "57%"}, "Tauc gap": {"bar": "missed, with an error in a change of 23%, against a bar of 9% and 39% for predicting no change", "least_change_taken_as_resolved": "26%"}, "mean bond length": {"bar": "missed, with an error in a change of 2.7% among films, against a bar of 2% and 22% for predicting no change", "least_change_taken_as_resolved": "4%"}, "mean coordination number": {"bar": "missed, with an error in a change of 13% (15% among films), against a bar of 10% and 69% for predicting no change", "least_change_taken_as_resolved": "17%"}}}, "atoms_in_the_cell": {"Hf": 31, "La": 4, "O": 68}, "density_g_per_cm3": 9.125, "youngs_modulus_gpa": 142.136, "mean_coordination": 6.543, "mean_bond_length_angstrom": 2.16, "formation_energy_ev_per_atom": -3.738, "bulk_modulus_gpa": 103.503, "shear_modulus_gpa": 55.909, "failures": [], "structure_from_the_learned_potential": {"cubic_cell_side_angstrom": 10.964, "positions_angstrom": {"Hf": [[8.172, 7.279, 8.254], [1.142, 0.968, 0.7], [6.829, 9.878, 7.042], [3.395, 2.435, 3.709], [9.423, 1.241, 8.345], [9.608, 3.492, 4.007], [8.016, 6.97, 2.066], [6.314, 5.631, 10.644], [6.437, 1.839, 6.039], [6.487, 3.839, 3.025], [8.412, 6.786, 5.066], [6.335, 2.589, 8.952], [1.192, 4.731, 1.495], [1.184, 3.173, 9.421], [3.537, 5.885, 3.593], [8.441, 0.431, 4.165], [4.153, 3.157, 0.538], [5.866, 0.266, 1.376], [0.819, 10.14, 9.0], [8.9, 4.346, 7.352], [0.87, 1.853, 5.95], [2.413, 10.284, 3.718], [6.014, 8.733, 10.144], [9.267, 9.574, 10.962], [3.84, 0.268, 9.418], [3.289, 5.653, 9.294], [0.156, 6.886, 9.518], [3.779, 3.266, 6.843], [5.524, 8.974, 4.126], [10.699, 8.368, 3.345], [10.285, 9.481, 6.218]], "La": [[0.885, 5.516, 6.158], [9.069, 3.46, 0.129], [3.395, 8.497, 6.967], [2.766, 8.311, 0.611]], "O": [[10.19, 1.578, 4.364], [4.742, 4.259, 4.051], [9.484, 9.73, 4.184], [3.686, 9.484, 4.97], [2.361, 0.981, 2.329], [4.275, 1.966, 8.374], [4.424, 6.808, 10.567], [9.698, 10.342, 9.082], [9.187, 7.608, 9.967], [3.607, 5.192, 7.389], [5.693, 8.475, 6.125], [4.653, 7.394, 3.238], [2.537, 4.426, 10.73], [8.443, 3.295, 2.374], [8.101, 2.514, 7.289], [5.817, 3.454, 7.093], [2.747, 1.944, 10.519], [1.421, 9.084, 2.39], [7.244, 10.042, 0.246], [8.691, 0.016, 6.526], [2.347, 3.533, 5.199], [1.275, 5.128, 8.639], [8.086, 1.693, 9.791], [9.672, 6.597, 3.224], [10.363, 0.068, 0.878], [2.586, 10.472, 8.03], [6.56, 7.503, 0.749], [8.051, 5.449, 0.742], [10.421, 7.515, 5.316], [2.179, 10.486, 10.583], [0.161, 0.339, 7.048], [9.327, 4.989, 5.346], [0.469, 2.932, 0.541], [4.965, 4.163, 9.833], [2.246, 1.024, 4.775], [6.372, 0.749, 7.757], [7.305, 5.545, 3.578], [7.501, 0.439, 2.48], [5.607, 4.494, 1.326], [2.933, 3.761, 2.203], [7.624, 5.899, 6.795], [5.436, 1.616, 10.721], [4.951, 9.588, 8.506], [7.33, 8.071, 3.763], [9.379, 8.505, 1.713], [10.57, 3.342, 6.268], [5.055, 2.116, 2.315], [6.399, 6.909, 9.066], [0.399, 1.205, 9.511], [6.59, 10.826, 5.067], [0.39, 8.716, 10.486], [0.045, 5.67, 0.143], [8.421, 8.404, 6.532], [4.639, 9.994, 0.061], [1.908, 2.608, 7.593], [4.578, 1.971, 5.346], [7.477, 9.16, 8.785], [2.268, 7.407, 9.284], [7.558, 2.52, 4.533], [2.197, 6.357, 2.131], [9.912, 6.052, 8.018], [2.583, 6.601, 5.124], [7.528, 4.338, 9.309], [10.135, 3.292, 8.839], [0.258, 4.188, 3.169], [0.384, 8.555, 7.709], [0.917, 9.561, 4.873], [4.698, 10.249, 2.721]]}}, "structure_relaxed_by_dft": {"cubic_cell_side_angstrom": 10.931, "positions_angstrom": {"Hf": [[8.146, 7.247, 8.22], [1.136, 0.954, 0.692], [6.782, 9.833, 7.043], [3.394, 2.441, 3.692], [9.395, 1.239, 8.322], [9.576, 3.459, 4.022], [8.017, 6.957, 2.059], [6.307, 5.614, 10.62], [6.417, 1.822, 6.032], [6.477, 3.831, 3.015], [8.384, 6.772, 5.044], [6.321, 2.596, 8.928], [1.171, 4.727, 1.495], [1.184, 3.164, 9.384], [3.518, 5.852, 3.546], [8.418, 0.414, 4.171], [4.132, 3.158, 0.537], [5.826, 0.271, 1.369], [0.826, 10.097, 8.961], [8.878, 4.322, 7.315], [0.87, 1.822, 5.911], [2.429, 10.263, 3.697], [5.994, 8.705, 10.122], [9.228, 9.544, 10.912], [3.828, 0.275, 9.362], [3.288, 5.643, 9.281], [0.156, 6.865, 9.474], [3.766, 3.282, 6.805], [5.498, 8.941, 4.118], [10.691, 8.348, 3.326], [10.256, 9.447, 6.194]], "La": [[0.872, 5.492, 6.121], [9.054, 3.443, 0.14], [3.398, 8.405, 6.954], [2.76, 8.296, 0.618]], "O": [[10.192, 1.538, 4.34], [4.746, 4.253, 4.062], [9.433, 9.67, 4.182], [3.661, 9.404, 4.961], [2.357, 1.027, 2.318], [4.243, 1.986, 8.339], [4.419, 6.797, 10.555], [9.677, 10.299, 9.04], [9.164, 7.569, 9.939], [3.597, 5.214, 7.366], [5.684, 8.406, 6.105], [4.635, 7.364, 3.19], [2.524, 4.421, 10.712], [8.416, 3.254, 2.374], [8.04, 2.506, 7.305], [5.795, 3.449, 7.076], [2.743, 1.94, 10.473], [1.413, 9.127, 2.35], [7.209, 10.021, 0.258], [8.653, 0.045, 6.494], [2.323, 3.526, 5.175], [1.282, 5.131, 8.617], [8.066, 1.684, 9.777], [9.666, 6.571, 3.211], [10.313, 0.077, 0.861], [2.59, 10.424, 7.982], [6.566, 7.481, 0.739], [8.027, 5.412, 0.766], [10.404, 7.491, 5.298], [2.177, 10.461, 10.531], [0.17, 0.323, 7.031], [9.328, 4.99, 5.33], [0.479, 2.918, 0.546], [4.937, 4.165, 9.805], [2.28, 1.014, 4.774], [6.332, 0.748, 7.757], [7.309, 5.52, 3.582], [7.439, 0.419, 2.506], [5.58, 4.49, 1.328], [2.944, 3.832, 2.227], [7.599, 5.875, 6.767], [5.42, 1.627, 10.689], [4.959, 9.554, 8.458], [7.302, 8.045, 3.739], [9.368, 8.49, 1.704], [10.481, 3.282, 6.241], [5.037, 2.12, 2.306], [6.372, 6.888, 9.034], [0.405, 1.191, 9.483], [6.552, 10.767, 5.07], [0.387, 8.69, 10.456], [0.026, 5.628, 0.127], [8.391, 8.389, 6.51], [4.616, 9.976, 0.055], [1.885, 2.622, 7.55], [4.568, 1.983, 5.326], [7.472, 9.128, 8.779], [2.277, 7.407, 9.258], [7.565, 2.509, 4.549], [2.132, 6.382, 2.126], [9.88, 6.02, 7.988], [2.571, 6.576, 5.088], [7.505, 4.338, 9.297], [10.117, 3.276, 8.803], [0.259, 4.148, 3.171], [0.377, 8.494, 7.686], [0.904, 9.554, 4.839], [4.636, 10.225, 2.723]]}}, "run_times": ["melt and quench on the learned potential PET-MAD-S 1.6, 3 runs (100 atoms): 3,372 to 4,160 s each on 4 vCPUs (Intel Xeon).", "r²SCAN+rVV10 relaxation in VASP, 6 runs (98 to 103 atoms): 392 to 851 s each on 16 vCPUs (AMD EPYC, Intel Xeon).", "r²SCAN response to a field in VASP, 4 runs (98 to 100 atoms): 1,758 to 3,308 s each on 16 vCPUs (AMD EPYC).", "r²SCAN+rVV10 force constants in VASP, 4 runs (98 to 100 atoms): 791 to 1,773 s each on 16 vCPUs (AMD EPYC, Intel Xeon).", "r²SCAN+rVV10 elastic constants in VASP, 6 runs (98 to 103 atoms): 1,070 to 2,668 s each on 16 vCPUs (AMD EPYC, Intel Xeon).", "HSE06 levels in VASP, 4 runs (98 to 100 atoms): 234 to 376 s each on 16 vCPUs (AMD EPYC, Intel Xeon).", "r²SCAN optical spectrum in VASP, 4 runs (98 to 100 atoms): 678 to 1,251 s each on 16 vCPUs (AMD EPYC, Intel Xeon).", "melt and quench on the learned potential PET-MAD-S 1.6 (with VASP's single points, to correct its pressure), 3 runs (98 to 103 atoms): 6,400 to 6,987 s each on 4 vCPUs (AMD EPYC)."]}